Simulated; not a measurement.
{"formula": "La2Pd2O5", "space_group": "P4_2/m", "property": "point defect", "of": {"defect": "interstitial O"}, "method": {"name": "DD-RSH-CAM supercell at one k-point, with the atoms held where r²SCAN left them after a search in PBEsol, and corrected for its size", "program": "VASP 6.6.1, with our DFT code for the band gap and the permittivities, and pydefect 0.10.1 for the correction", "known_error": "This sort of defect wasn't checked systematically, but donors' levels deeper than 0.1 eV were 0.4 eV from measured ones on average, and anion vacancies' 0.2 eV."}, "notes": ["Charges from 0 to −2 were calculated, in a supercell of 72 atoms whose images lie 11.0 Å apart. There, at one mean-value k-point, away from Γ, VASP relaxed ten defect structures with PBEsol, and then, with r²SCAN, the best at each charge that the defect held. A relaxation stops, often at its first step in the second functional, once it is predicted to gain under 4 meV more in the first or 8 meV in the second, and that gain is counted. One that runs out of steps may have up to 50 meV left. The size correction (after Kumagai and Oba) uses a static permittivity of 17.4 to 18.0 by axis.", "VASP then ran DD-RSH-CAM on three of the defect's structures and on the perfect cell, with the atoms held. Those are the states that were stable in r²SCAN or might become so, and the hybrid hasn't tested any other charge. The valence-band top is the perfect cell's highest level, moved by r²SCAN's step from its k-point to the true top, and the gap of 3.8 eV is DD-RSH-CAM's by our DFT code. DD-RSH-CAM's share of exact exchange falls from 100% at short range to 15% at long range, which is the inverse of the crystal's electronic permittivity, and is half way between at 0.3 Å. Where a band edge is made of d levels whose shell isn't full, DD-RSH-CAM's gap can be far too wide: by 1 to 3 eV in the monoxides from MnO to NiO (Liu et al., 2020, J. Phys.: Condens. Matter 32, 015502). In our tests it is 0.7 eV too wide in TiO₂, whose shell is empty, and in LiCoO₂, whose cobalt has no moment, it is 6.5 eV where HSE06 gives 4.2.", "Each charge's spin was chosen at a k-point that splits degenerate levels, and in PBEsol unless another came close there, so a higher one may be the true one. Only its likeliest places were calculated, so a lower one may have been missed. Only the nearest neighbours are listed, so longer bonds may be left out.", "The remaining notes are on the crystal's structure and ground state.", "In our tests on compounds of Rh, Ir, Pd, Pt or Au with oxygen or a halogen, the gap in r²SCAN was typically 30 to 50% narrower than HSE06's, which may itself be too wide."], "caution": "Some of these results are doubtful; see the notes after them.", "values": {"host_band_gap_eV": 3.77, "stable_charges": [0, -1, -2], "further_charges_may_be_stable": true, "transition_levels": [{"charges": "0/-1", "above_valence_band_eV": 1.85, "below_conduction_band_eV": 1.91}, {"charges": "-1/-2", "above_valence_band_eV": 2.95, "below_conduction_band_eV": 0.82}]}, "structure": {"cell": {"a": 6.711, "c": 5.625}, "sites": [["La", "4j", 0.1078, 0.2632, 0], ["Pd", "4j", 0.4052, 0.6898, 0], ["O", "2e", 0, 0, 0.25], ["O", "8k", 0.2018, 0.5944, 0.2423]], "relaxed_in": "r²SCAN", "starting_structure": "a measured one from the Crystallography Open Database"}, "ground_state": {"method": "r²SCAN", "program": "our DFT code", "energy_above_hull_meV_per_atom": 0, "magnetic_order": "none"}, "notes_on_the_results": {"notes": ["As the Fermi level rises through the gap, the defect's charge goes from 0 to −1, then −2. (0/−1) lies 1.85 eV above the valence-band top and 1.91 eV below the conduction-band bottom. (−1/−2) lies 2.95 eV above the valence-band top and 0.82 eV below the conduction-band bottom. No positive state was found to be stable in the gap.", "Counting from the valence-band top, the study from r²SCAN's energies, in HSE06's gap of 2.9 eV, has (0/−1) at 1.83 eV; (−1/−2) at 2.60 eV. That puts (0/−1) 1.05 eV and (−1/−2) 0.27 eV below HSE06's conduction-band bottom.", "At a charge of −2, it has 1 Pd at 2.23 Å, 4 La at 2.25 to 2.60 Å and 3 O at 2.42 to 2.72 Å. At a charge of −1, with one unpaired electron and 80% of the atoms' spin on one Pd and one O, it has 1 Pd at 2.06 Å, 4 La at 2.41 to 2.66 Å and 2 O at 2.45 Å. At a charge of 0, it has 1 Pd at 1.91 Å and 4 La at 2.60 to 2.71 Å.", "At a charge of 0, DD-RSH-CAM leaves a force of 1.7 eV/Å, net of any in the perfect cell, on an atom, so that state might gain up to some tenths of an eV by relaxing.", "No run was made at a positive charge, since the search stops where PBEsol shows no level of the defect's own for more holes, so such a state isn't ruled out. Not every starting structure settled in the search for a distortion that traps a hole at a charge of −2, so a lower state at a charge of −1 may have been missed."]}, "run_times": {"this_property": ["Our DFT code, r²SCAN DFPT permittivity and Born charges with their ground state (18 atoms, 54 k-points, further k-points of its own for the field's response): 22 s on 16 vCPUs (AMD EPYC).", "Our DFT code, RPA@r²SCAN dielectric matrix at one q-point with its ground state (18 atoms, 2 k-points, 1,057 empty bands, 150 eV screening cutoff): 23 s on 16 vCPUs (AMD EPYC).", "Our DFT code, DD-RSH-CAM single point (18 atoms, 54 k-points): 84 s on 16 vCPUs (AMD EPYC).", "Our DFT code, DD-RSH-CAM's screened stand-in single point with band energies (18 atoms, 54 k-points, bands at 2 k-points): 2.1 min on 16 vCPUs (AMD EPYC).", "Our DFT code, r²SCAN single point (18 atoms, 36 k-points): 9 s on 4 vCPUs (AMD EPYC).", "Our DFT code, HSE06 single point with band energies (18 atoms, 54 k-points, bands at 2 k-points): 1.9 min on 16 vCPUs (AMD EPYC).", "Our DFT code, r²SCAN single point with band energies (18 atoms, 90 k-points, bands at 4 k-points): 11 s on 4 vCPUs (AMD EPYC).", "Our DFT code, r²SCAN DFPT Γ-point phonons, permittivity and Born charges with their ground state (18 atoms, 54 k-points, further k-points of its own for the field's response): 55 s on 16 vCPUs (AMD EPYC).", "pydefect, finite-size charge corrections, 9 runs: 1 to 4 s each on 4 vCPUs, summing to 19 s.", "Its runs, timed or not, include those on the perfect crystal, and the semilocal search for the defect's structures."]}}